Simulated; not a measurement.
{"formula": "CaZrWO6", "space_group": "P-31c", "property": "band gap", "method": {"name": "HSE06, without phonons or spin–orbit coupling, but for the values that name the coupling", "program": "dft"}, "notes": ["The change that spin–orbit coupling makes to the gap is from HSE06 made self-consistent with it."], "structure": {"cell": {"a": 5.34, "c": 9.803}, "sites": [["Ca", "2b", 0, 0, 0], ["Zr", "2c", "1/3", "2/3", 0.25], ["W", "2d", "2/3", "1/3", 0.25], ["O", "12i", 0.0238, 0.3787, 0.641]], "relaxed_in": "r²SCAN", "starting_structure": "a calculated one from the Alexandria database"}, "values": {"band_gap_eV": 5.02, "gap_type": "indirect, but nearly direct", "valence_top_at": "M", "conduction_bottom_at": "Γ", "least_direct_gap_eV": 5.04, "least_direct_gap_at": "Γ", "band_gap_with_spin_orbit_eV": 4.94, "least_direct_gap_with_spin_orbit_eV": 4.95}, "ground_state": {"method": "r²SCAN", "program": "dft", "energy_above_hull_meV_per_atom": 109, "band_gap_eV": 3.93, "band_gap_with_spin_orbit_eV": 3.84, "magnetic_order": "none"}, "notes_on_the_results": {"on_the_method": {"known_error": "In our tests on 35 oxides of early transition metals to which it gave over 4 eV, HSE06's gap was always wider than the measured one, mostly an edge of absorption, by 1.0 eV on average."}}, "run_times": {"this_property": ["HSE06 single point (18 atoms, 32 k-points): 14 s on 16 vCPUs (AMD EPYC).", "HSE06 single point with band energies (18 atoms, 18 k-points, bands at 1 k-point): 21 s on 16 vCPUs (AMD EPYC).", "HSE06+SOC single point with band energies (18 atoms, 18 k-points, bands at 1 k-point): 2.0 min on 16 vCPUs (AMD EPYC).", "Together these used 42 vCPU-minutes."]}}